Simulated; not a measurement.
{"formula": "FeRhIrGa", "space_group": "F-43m", "property": "magnetic ground state among collinear orders", "method": {"name": "r²SCAN", "program": "dft", "known_error": "On metals of V to Ni other than oxides and halides in our tests, it told rightly whether a magnet has a net moment or is an antiferromagnet in 82 of 96, made strong magnets' net moments 14% too large on average, and gave moments to 13 of 22 that have no magnetic order. Its competing phases and elements may have used any of our builds. Put on one zero, their energies agreed within 0.13 meV per atom in nine of ten, but about one magnetic run in fifty ended in another state."}, "notes": ["The moments are spins alone, and a site's is that within a sphere whose radius is about 0.4 of its atom's shortest bond.", "The values with spin–orbit coupling rest on a further run, with no atom moved and the spins started along c. All the others leave it out.", "Moments that are too large can reverse the polarisation's sign, as they do in iron.", "r²SCAN puts the magnetic metals Cr, Fe and Co too low in energy beside many of their compounds, so one that has been made can seem unstable, most of all where that element is among its competing phases.", "In our tests r²SCAN made most magnetic metals' net moments too large, a few by over half. A weak moment can be several times too large, and even a large one may not be real."], "caution": "Some of these results are doubtful; see the notes after them.", "values": {"magnetic_order": "ferromagnetic", "kind_of_order_is_decided_in_this_method": true, "net_moment_μB_per_formula_unit": 4.61, "magnetisation_T": 0.99, "site_moments_μB": {"Fe": 3.4, "Rh": 0.66, "Ir": 0.6}, "spin_polarisation_at_fermi_level_percent": -42, "with_spin_orbit": {"sizes_of_spin_moments_μB": {"Fe": 3.39, "Rh": 0.65, "Ir": 0.58}, "net_spin_moment_μB_per_formula_unit": 4.57}, "without_it_on_the_same_k_points": {"sizes_of_spin_moments_μB": {"Fe": 3.4, "Rh": 0.67, "Ir": 0.6}, "net_spin_moment_μB_per_formula_unit": 4.62}, "list_of_orders": [{"order": "parallel spins", "energy_meV_per_magnetic_atom": 0}, {"order": "spins opposed in 1/4 of the Fe–Fe pairs at 4.25 Å and half at 6.01 Å", "energy_meV_per_magnetic_atom": 92}, {"order": "spins opposed in 2/3 of the Fe–Fe pairs at 4.25 Å and 1/3 at 6.01 Å", "energy_meV_per_magnetic_atom": 117}, {"order": "spins opposed in 2/3 of the Fe–Fe pairs at 4.25 Å and none at 6.01 Å", "energy_meV_per_magnetic_atom": 118}]}, "structure": {"cell": {"a": 6.009}, "sites": [["Fe", "4a", 0, 0, 0], ["Rh", "4c", 0.25, 0.25, 0.25], ["Ir", "4d", 0.75, 0.75, 0.75], ["Ga", "4b", 0.5, 0.5, 0.5]], "relaxed_in": "r²SCAN", "starting_structure": "a calculated one from the Alexandria database"}, "ground_state": {"method": "r²SCAN", "program": "dft", "energy_above_hull_meV_per_atom": 1}, "notes_on_the_results": {"notes": ["By their coarse meshes of k-points, the list's energies can be several meV off.", "The polarisation is averaged over about 0.1 eV, and is negative since it favours the minority spin.", "This is the lowest state found from seven collinear starts. The list's distances and energies, per Fe, are from rougher runs with fewer k-points, on the structure relaxed from parallel spins. With the two compared states relaxed and with the full k-points, the best other state of short period (spins opposed in 2/3 of the pairs at 4.25 Å and none at 6.01 Å) lies 122 meV per Fe higher. An order that turns over less often, as with two layers up and two down, or unevenly, as with one spin in four, lies closer to parallel spins, at +86 meV per Fe with the full k-points, but isn't counted as the best other state. The list leaves out further states, from +161 up.", "It isn't a half-metal: the minority spin has a gap of 0.16 eV, but the Fermi level lies 0.15 eV above it."]}}